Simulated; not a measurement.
{"formula": "InAl3N4", "space_group": "Cm", "property": "quasiparticle band gap", "method": {"name": "G₀W₀ from r²SCAN, without phonons or spin–orbit coupling, but for the values that name the coupling", "program": "dft", "known_error": "In our tests on 16 semiconductors with heavy atoms, none an oxide, G₀W₀ from r²SCAN missed the measured band gap by 0.2 eV on average without spin–orbit coupling, and by 0.13 with it."}, "notes": ["For the gap with spin–orbit coupling, each band edge is moved as the coupling moves it in r²SCAN.", "Excitons absorb light below this gap: by some tens of meV in a covalent semiconductor, by up to several tenths of an eV in an oxide, and by 1 to 4 eV where molecular ions or separate groups, such as NO₂⁻ or VO₄³⁻, hold them.", "The DFT code gives the quasiparticle levels, and our own scripts extrapolate them in plane waves and k-points and interpolate them onto a denser mesh of k-points.", "Coordinates of k are in the reciprocal axes of the conventional cell."], "caution": "Some of these results are doubtful; see the notes after them.", "structure": {"cell": {"a": 11.774, "b": 3.202, "c": 5.575, "beta": 117.84}, "sites": [["In", "2a", 0, 0, 0], ["Al", "2a", 0.2443, 0, 0.5813], ["Al", "2a", 0.4968, 0, 0.5036], ["Al", "2a", 0.7546, 0, 0.0932], ["N", "2a", 0.2037, 0, 0.2049], ["N", "2a", 0.4232, 0, 0.734], ["N", "2a", 0.6861, 0, 0.6944], ["N", "2a", 0.9375, 0, 0.2983]], "relaxed_in": "r²SCAN", "starting_structure": "an ordered model of a disordered alloy, made by putting other elements into a structure from the Materials Project or the Crystallography Open Database and relaxing it with the learned potential PET-OMat"}, "values": {"band_gap_eV": 3.94, "gap_type": "direct, or nearly so", "valence_top_at": "Γ", "conduction_bottom_at": "Γ", "least_direct_gap_eV": 3.94, "numerical_error_eV": 0.06, "quasiparticle_weight_at_valence_top": 0.79, "quasiparticle_weight_at_conduction_bottom": 0.82, "gap_between_the_same_states_in_r²SCAN_eV": 2.75, "gap_between_the_same_states_with_bare_exchange_eV": 10.3, "band_gap_with_spin_orbit_eV": 3.94, "least_direct_gap_with_spin_orbit_eV": 3.94}, "ground_state": {"method": "r²SCAN", "program": "dft", "energy_above_hull_meV_per_atom": 85, "band_gap_eV": 2.75, "magnetic_order": "none"}, "notes_on_the_results": {"notes": ["Other k-points, in another valley or along a flat band, lie so near an edge in energy that whether the gap is direct is too close to tell. Taken at face value, the valence band is 0.03 eV lower at the zone-boundary point k = (1, 0, 0) than at Γ.", "On 80 k-points, with the screening and the empty bands cut off at 100 eV, G₀W₀'s gap is an unconverged 3.73 eV. Extrapolating the mesh, from 48 and 80 points, changes that by −0.01 eV. Extrapolating the basis, by runs with harder PAW files and cutoffs of up to 260 eV on a coarser mesh, and by a remainder that is fitted to higher cutoffs in small cells, changes it by +0.23 eV. The numerical error is about ±0.06 eV, mostly from the basis.", "Spin–orbit coupling changes r²SCAN's gap by under 0.02 eV."]}, "run_times": {"this_property": ["G₀W₀@r²SCAN quasiparticle energies with their ground state, 6 runs (8 atoms): from 8 s (6 k-points, 232 bands, 100 eV screening cutoff) to 48 s (80 k-points, 232 bands, 100 eV screening cutoff) on 4 vCPUs (Intel Xeon), summing to 2.6 min.", "r²SCAN single point with band energies (8 atoms, 96 k-points, bands at 37 k-points): 7 s on 4 vCPUs (Intel Xeon).", "r²SCAN+SOC single point with band energies (8 atoms, 96 k-points, with a search for the band edges over many further k-points): 6 s on 16 vCPUs (AMD EPYC).", "Together these used 13 vCPU-minutes."]}}